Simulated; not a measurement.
{"material": "P6₃/mmc C(0001) on Pm-3m MgAu(110)", "family": "joints between two conductors", "design": {"substrate": "MgAu", "film": "C P6_3/mmc", "fit": 1}, "method": "One abrupt interface between two stoichiometric slabs in vacuum, at 0 K, with the film strained to the substrate. Indices are on the axes of each space group's standard setting. Each crystal was relaxed beforehand in r²SCAN+rVV10 in VASP. The learned potential PET-MAD ranked its faces and endings, and with D3 chose the arrangement, and but for magnetic metals and some other magnets set the film's thinning and inner displacements and each slab's far face, which DFT holds as they are. r²SCAN+rVV10 in our DFT code (PAW, 480 eV, dipole correction) relaxed up to 6 Å on each side of the interface, and the same atoms of each slab alone, for up to three pairs of endings. The values are those of the pair with the highest work of separation less the cost of its two cuts, which is the potential's less what the bare slabs gain in DFT.", "check_against_measurements": {"summary": "The works were compared with published values for 30 pairs. The 6 pairs of solid elements, whose values rest on estimated surface energies, were 0.27 J/m² off (root mean square), but the 24 of a metal on a carbide, nitride or boride, mostly measured as liquid drops and then raised by 28% (the median by which the solid metals' calculated surface energies exceed their liquids' measured surface tensions), were 1.3 J/m² too high on average, and their differences hardly beat predicting none (1.15 against 1.26 J/m²). The work functions of 41 faces, nearly all of elements, were 0.31 eV off, and 0.11 eV too low on average. Works between other compounds, and the distance, are unchecked. About a fifth of the library was added after this comparison: most of its magnets, ordered alloys and semimetals, every crystal of over 24 atoms, and those with Pr, Nd or a noble gas.", "properties": {"work of separation": {"bar": "missed, with an error in a change of 1.18 J/m², against a bar of 0.45 and 1.44 for predicting no change", "least_change_taken_as_resolved": "1.45 J/m²"}, "contact potential": {"bar": "missed, with an error in a change of 0.41 eV, against a bar of 0.30 and 0.82 for predicting no change", "least_change_taken_as_resolved": "0.45 eV"}}}, "warnings": ["Nothing tests how far the two crystals would react in time, or whether this interface could be grown. Other faces, endings or oxygen contents can give very different values."], "caution": "Some of these results are doubtful; see the notes after them.", "substrate": {"formula": "MgAu", "space_group": "Pm-3m", "lattice_lengths_A": [3.253, 3.253, 3.253], "face": "(110)", "cells_in_the_ending": 1, "outer_planes_before_relaxing": "MgAu, MgAu at 2.3 Å", "on_the_relaxed_bare_face": "each element's outermost atom lies at a depth of 0.0 Å for Mg and 0.2 Å for Au", "bare_work_function_eV": 4.16}, "film": {"formula": "C", "space_group": "P6_3/mmc", "lattice_lengths_A": [2.456, 2.456, 6.64], "face": "(0001)", "cells_in_the_ending": 1, "outer_planes_before_relaxing": "C₂, C₂ at 3.3 Å", "note": "The lattice lengths are the unstrained crystal's, and the bare levels the strained film's.", "bare_work_function_eV": 4.3}, "fit": "20 cells of C(0001) on 7 of MgAu(110), with [1-210] along [2-21], in 104.8 Å² and 230 atoms; the film is strained by +1.2% and −0.9% in the plane and +0.2% along its normal", "values": {"work_of_separation_J_per_m2": 0.38, "shortest_distance_across_A": 3.37, "contact_potential_eV": 0.14}, "standard_errors": {"contact_potential_eV": 0.19}, "definitions": {"work_of_separation_J_per_m2": "The energy to part the interface into two relaxed slabs, with the film still strained.", "shortest_distance_across_A": "The shortest distance between an atom of the substrate and one of the film.", "contact_potential_eV": "The film's work function less the substrate's, on the bare faces that join.", "standard_errors": "Rough allowances for tied endings, a field in a slab, charge in r²SCAN's bands or a semimetal's gap on the k-mesh. They aren't statistical, and leave out the method's own error."}, "search": ["the learned potential PET-MAD, with D3's dispersion, relaxed 32 placings, and has a work of separation of 0.35 J/m² for this one", "MgAu ends, before relaxing and in one cell of its face, in MgAu, MgAu at 2.3 Å", "C ends, before relaxing and in one cell of its face, in C₂, C₂ at 3.3 Å"], "other_endings": [], "bonding": "shortest distance across 3.37 Å (C–Mg, the film's atom first); contacts within 1.17 times their covalent radii and 0.7 Å of both atoms' shortest: none", "structure": {"cell_A": [[3.253, 9.202, 0.0], [-9.76, 4.601, 0.0], [0.0, 0.0, 36.0]], "symbols": "Mg Au Mg Au Mg Au Mg Au Mg Au Mg Au Mg Au Mg Au Mg Au Mg Au Mg Au Mg Au Mg Au Mg Au Mg Au Mg Au Mg Au Mg Au Mg Au Mg Au Mg Au Mg Au Mg Au Mg Au Mg Au Mg Au Mg Au Mg Au Mg Au Mg Au Mg Au Mg Au Mg Au Mg Au Mg Au C C C C C C C C C C C C C C C C C C C C C C C C C C C C C C C C C C C C C C C C C C C C C C C C C C C C C C C C C C C C C C C C C C C C C C C C C C C C C C C C C C C C C C C C C C C C C C C C C C C C C C C C C C C C C C C C C C C C C C C C C C C C C C C C C C C C C C C C C C C C C C C C C C C C C C C C C C C C C C C C", "substrate_atoms": 70, "positions_from_the_learned_potential_A": [[-6.51, 4.6, 6.57], [-4.88, 6.9, 6.74], [-6.51, 6.9, 8.93], [-4.88, 4.6, 8.93], [-6.51, 4.6, 11.22], [-4.88, 6.9, 11.22], [-6.5, 6.9, 13.52], [-4.88, 4.6, 13.5], [-6.5, 4.6, 15.84], [-4.87, 6.9, 15.7], [-6.51, 9.2, 6.57], [-4.88, 11.5, 6.74], [-6.51, 11.5, 8.93], [-4.88, 9.2, 8.93], [-6.51, 9.2, 11.22], [-4.88, 11.5, 11.22], [-6.5, 11.5, 13.52], [-4.88, 9.2, 13.5], [-6.5, 9.2, 15.83], [-4.88, 11.5, 15.71], [-3.25, 4.6, 6.57], [-1.63, 6.9, 6.74], [-3.26, 6.9, 8.93], [-1.63, 4.6, 8.93], [-3.25, 4.6, 11.22], [-1.63, 6.9, 11.22], [-3.25, 6.9, 13.52], [-1.63, 4.6, 13.5], [-3.25, 4.6, 15.85], [-1.62, 6.9, 15.7], [-3.25, 9.2, 6.57], [-1.63, 11.5, 6.74], [-3.26, 11.5, 8.93], [-1.63, 9.2, 8.93], [-3.25, 9.2, 11.22], [-1.63, 11.5, 11.22], [-3.25, 11.5, 13.52], [-1.62, 9.2, 13.5], [-3.25, 9.2, 15.84], [-4.88, 2.3, 15.7], [3.25, 9.2, 6.57], [-8.13, 6.9, 6.74], [-0.0, 2.3, 8.93], [-8.14, 4.6, 8.93], [0.0, 0.0, 11.22], [-8.13, 6.9, 11.22], [0.0, 2.3, 13.52], [-8.13, 4.6, 13.5], [-9.75, 4.6, 15.84], [-8.12, 6.9, 15.69], [-0.0, 4.6, 6.57], [1.63, 6.9, 6.74], [-0.0, 6.9, 8.93], [1.62, 4.6, 8.93], [-0.0, 4.6, 11.22], [1.63, 6.9, 11.22], [0.0, 6.9, 13.52], [-8.13, 9.2, 13.5], [0.0, 4.6, 15.84], [1.63, 6.9, 15.7], [-0.0, 9.2, 6.57], [-1.63, 2.3, 6.74], [-3.26, 2.3, 8.93], [1.62, 9.2, 8.93], [-0.0, 9.2, 11.22], [-1.63, 2.3, 11.22], [-3.26, 2.3, 13.52], [1.63, 9.2, 13.5], [0.0, 9.2, 15.84], [-1.62, 2.3, 15.69], [1.04, 5.28, 29.43], [-0.04, 4.36, 29.43], [1.08, 5.25, 25.93], [1.35, 3.86, 25.93], [1.03, 5.29, 22.45], [-0.06, 4.38, 22.44], [1.02, 5.27, 19.03], [1.29, 3.89, 19.03], [-4.65, 8.5, 29.43], [-5.74, 7.58, 29.43], [-4.62, 8.47, 25.93], [-4.34, 7.09, 25.93], [-4.66, 8.51, 22.44], [-5.75, 7.6, 22.44], [-4.67, 8.49, 19.02], [-4.39, 7.1, 19.03], [-7.09, 8.04, 29.43], [-8.18, 7.12, 29.43], [-7.06, 8.01, 25.93], [-6.78, 6.63, 25.93], [-7.1, 8.05, 22.44], [-8.19, 7.14, 22.43], [-7.12, 8.03, 19.02], [-6.84, 6.65, 19.03], [0.23, 2.98, 29.43], [-0.86, 2.06, 29.43], [0.26, 2.95, 25.93], [0.54, 1.56, 25.93], [0.22, 2.99, 22.44], [-0.87, 2.08, 22.44], [0.21, 2.97, 19.03], [0.48, 1.59, 19.03], [-3.02, 6.66, 29.43], [-4.11, 5.74, 29.43], [-2.99, 6.63, 25.93], [-2.72, 5.24, 25.93], [-3.03, 6.68, 22.44], [-4.12, 5.76, 22.44], [-3.04, 6.65, 19.02], [-2.77, 5.26, 19.02], [-5.46, 6.2, 29.43], [-6.55, 5.28, 29.43], [-5.43, 6.17, 25.93], [-5.16, 4.78, 25.93], [-5.48, 6.21, 22.44], [-6.56, 5.3, 22.44], [-5.48, 6.19, 19.02], [-5.21, 4.81, 19.0], [-7.9, 5.74, 29.43], [-8.99, 4.82, 29.43], [-7.87, 5.71, 25.93], [-7.6, 4.32, 25.93], [-7.92, 5.75, 22.44], [-9.01, 4.84, 22.44], [-7.93, 5.74, 19.03], [-7.66, 4.35, 19.02], [-0.58, 0.68, 29.43], [1.58, 8.96, 29.43], [-0.55, 0.65, 25.93], [2.98, 8.47, 25.93], [-0.6, 0.69, 22.44], [1.57, 8.98, 22.44], [-0.61, 0.67, 19.02], [2.92, 8.48, 19.02], [-1.4, 4.82, 29.43], [-2.48, 3.9, 29.43], [-1.36, 4.79, 25.93], [-1.09, 3.4, 25.93], [-1.41, 4.83, 22.44], [-2.5, 3.91, 22.44], [-1.42, 4.81, 19.02], [-1.15, 3.43, 19.03], [-3.84, 4.36, 29.43], [-4.92, 3.44, 29.43], [-3.8, 4.33, 25.93], [-3.53, 2.94, 25.93], [-3.85, 4.38, 22.44], [-4.93, 3.46, 22.44], [-3.86, 4.34, 19.01], [-3.58, 2.95, 19.02], [-6.28, 3.9, 29.43], [-4.11, 12.18, 29.43], [-6.24, 3.87, 25.93], [-2.72, 11.69, 25.93], [-6.29, 3.91, 22.44], [-4.12, 12.2, 22.44], [-6.3, 3.89, 19.01], [-2.78, 11.71, 19.02], [-5.46, 12.64, 29.43], [-6.55, 11.72, 29.43], [-5.43, 12.61, 25.93], [-5.16, 11.23, 25.93], [-5.48, 12.66, 22.44], [-6.57, 11.74, 22.45], [-5.49, 12.63, 19.03], [-5.21, 11.25, 19.03], [1.86, 7.58, 29.43], [0.77, 6.66, 29.43], [1.89, 7.55, 25.93], [2.16, 6.17, 25.93], [1.84, 7.59, 22.44], [0.75, 6.68, 22.44], [1.83, 7.56, 19.03], [2.11, 6.19, 19.04], [-2.21, 2.52, 29.43], [-3.3, 1.6, 29.43], [-2.18, 2.49, 25.93], [-1.9, 1.1, 25.93], [-2.22, 2.53, 22.44], [-3.31, 1.62, 22.44], [-2.23, 2.51, 19.03], [-1.96, 1.12, 19.03], [-1.4, 11.26, 29.43], [-2.48, 10.34, 29.43], [-1.36, 11.23, 25.93], [-1.09, 9.85, 25.93], [-1.41, 11.28, 22.44], [-2.5, 10.36, 22.44], [-1.42, 11.25, 19.03], [-1.15, 9.86, 19.02], [-3.84, 10.8, 29.43], [-4.92, 9.88, 29.43], [-3.8, 10.77, 25.93], [-3.53, 9.39, 25.93], [-3.85, 10.82, 22.43], [-4.93, 9.9, 22.44], [-3.86, 10.8, 19.02], [-3.59, 9.41, 19.02], [-6.28, 10.34, 29.43], [-7.36, 9.42, 29.43], [-6.24, 10.31, 25.93], [-5.97, 8.93, 25.93], [-6.29, 10.35, 22.44], [-7.38, 9.44, 22.44], [-6.3, 10.33, 19.03], [-6.03, 8.94, 19.02], [0.23, 9.42, 29.43], [-0.86, 8.5, 29.43], [0.26, 9.39, 25.93], [0.54, 8.01, 25.93], [0.22, 9.43, 22.44], [-0.87, 8.52, 22.44], [0.21, 9.41, 19.02], [0.48, 8.02, 19.03], [-2.21, 8.96, 29.43], [-3.3, 8.04, 29.43], [-2.18, 8.93, 25.93], [-1.9, 7.55, 25.93], [-2.22, 8.98, 22.44], [-3.31, 8.06, 22.44], [-2.24, 8.95, 19.02], [-1.96, 7.56, 19.03], [-0.58, 7.12, 29.43], [-1.67, 6.2, 29.43], [-0.55, 7.09, 25.93], [-0.28, 5.71, 25.93], [-0.6, 7.13, 22.44], [-1.68, 6.21, 22.43], [-0.6, 7.11, 19.03], [-0.33, 5.73, 19.03]], "relaxed_positions_A": [[-6.51, 4.6, 6.57], [-4.88, 6.9, 6.74], [-6.51, 6.9, 8.93], [-4.88, 4.6, 8.93], [-6.51, 4.6, 11.22], [-4.88, 6.9, 11.22], [-6.51, 6.9, 13.53], [-4.88, 4.6, 13.57], [-6.51, 4.6, 15.95], [-4.88, 6.9, 15.75], [-6.51, 9.2, 6.57], [-4.88, 11.5, 6.74], [-6.51, 11.5, 8.93], [-4.88, 9.2, 8.93], [-6.51, 9.2, 11.22], [-4.88, 11.5, 11.22], [-6.51, 11.5, 13.53], [-4.88, 9.2, 13.57], [-6.51, 9.2, 15.95], [-4.89, 11.5, 15.75], [-3.25, 4.6, 6.57], [-1.63, 6.9, 6.74], [-3.26, 6.9, 8.93], [-1.63, 4.6, 8.93], [-3.25, 4.6, 11.22], [-1.63, 6.9, 11.22], [-3.25, 6.9, 13.53], [-1.63, 4.6, 13.57], [-3.26, 4.6, 15.96], [-1.63, 6.9, 15.75], [-3.25, 9.2, 6.57], [-1.63, 11.5, 6.74], [-3.26, 11.5, 8.93], [-1.63, 9.2, 8.93], [-3.25, 9.2, 11.22], [-1.63, 11.5, 11.22], [-3.26, 11.5, 13.53], [-1.63, 9.2, 13.57], [-3.26, 9.2, 15.96], [-4.88, 2.3, 15.75], [3.25, 9.2, 6.57], [-8.13, 6.9, 6.74], [-0.0, 2.3, 8.93], [-8.14, 4.6, 8.93], [0.0, 0.0, 11.22], [-8.13, 6.9, 11.22], [-0.0, 2.3, 13.53], [-8.14, 4.6, 13.57], [-9.76, 4.6, 15.95], [-8.13, 6.9, 15.75], [-0.0, 4.6, 6.57], [1.63, 6.9, 6.74], [-0.0, 6.9, 8.93], [1.62, 4.6, 8.93], [0.0, 4.6, 11.22], [1.63, 6.9, 11.22], [0.0, 6.9, 13.53], [-8.13, 9.2, 13.57], [-0.0, 4.6, 15.95], [1.63, 6.9, 15.75], [-0.0, 9.2, 6.57], [-1.63, 2.3, 6.74], [-3.26, 2.3, 8.93], [1.62, 9.2, 8.93], [0.0, 9.2, 11.22], [-1.63, 2.3, 11.22], [-3.25, 2.3, 13.53], [1.63, 9.2, 13.57], [0.0, 9.2, 15.96], [-1.63, 2.3, 15.75], [1.01, 5.44, 29.52], [-0.08, 4.52, 29.52], [1.04, 5.41, 26.02], [1.32, 4.03, 26.02], [0.98, 5.38, 22.67], [-0.1, 4.46, 22.67], [1.04, 5.22, 19.34], [1.31, 3.84, 19.34], [-4.69, 8.66, 29.52], [-5.77, 7.75, 29.52], [-4.65, 8.63, 26.02], [-4.38, 7.25, 26.02], [-4.71, 8.6, 22.67], [-5.79, 7.68, 22.67], [-4.65, 8.44, 19.32], [-4.38, 7.06, 19.33], [-7.13, 8.2, 29.52], [-8.21, 7.29, 29.52], [-7.09, 8.17, 26.02], [-6.82, 6.79, 26.02], [-7.15, 8.14, 22.67], [-8.23, 7.22, 22.67], [-7.09, 7.98, 19.34], [-6.82, 6.6, 19.34], [0.19, 3.14, 29.52], [-0.89, 2.22, 29.52], [0.23, 3.11, 26.02], [0.5, 1.73, 26.02], [0.17, 3.08, 22.67], [-0.91, 2.16, 22.67], [0.23, 2.92, 19.35], [0.5, 1.54, 19.34], [-3.06, 6.82, 29.52], [-4.14, 5.9, 29.52], [-3.02, 6.79, 26.02], [-2.75, 5.41, 26.02], [-3.08, 6.76, 22.67], [-4.17, 5.84, 22.67], [-3.03, 6.6, 19.33], [-2.75, 5.22, 19.33], [-5.5, 6.36, 29.52], [-6.58, 5.44, 29.52], [-5.46, 6.33, 26.02], [-5.19, 4.95, 26.02], [-5.52, 6.3, 22.67], [-6.61, 5.38, 22.67], [-5.46, 6.14, 19.34], [-5.19, 4.76, 19.33], [-7.94, 5.9, 29.52], [-9.02, 4.98, 29.52], [-7.9, 5.87, 26.02], [-7.63, 4.49, 26.02], [-7.96, 5.84, 22.67], [-9.05, 4.92, 22.67], [-7.9, 5.68, 19.34], [-7.63, 4.3, 19.33], [-0.62, 0.84, 29.52], [1.55, 9.13, 29.52], [-0.58, 0.81, 26.02], [2.94, 8.63, 26.02], [-0.64, 0.78, 22.67], [1.53, 9.06, 22.67], [-0.58, 0.62, 19.33], [2.94, 8.44, 19.32], [-1.43, 4.98, 29.52], [-2.52, 4.06, 29.52], [-1.4, 4.95, 26.02], [-1.12, 3.57, 26.02], [-1.45, 4.92, 22.67], [-2.54, 4.0, 22.67], [-1.4, 4.76, 19.34], [-1.13, 3.38, 19.34], [-3.87, 4.52, 29.52], [-4.96, 3.6, 29.52], [-3.84, 4.49, 26.02], [-3.56, 3.11, 26.02], [-3.89, 4.46, 22.67], [-4.98, 3.54, 22.67], [-3.84, 4.3, 19.33], [-3.56, 2.92, 19.33], [-6.31, 4.06, 29.52], [-4.14, 12.35, 29.52], [-6.28, 4.03, 26.02], [-2.75, 11.85, 26.02], [-6.33, 3.99, 22.67], [-4.17, 12.28, 22.67], [-6.28, 3.84, 19.33], [-2.75, 11.66, 19.32], [-5.5, 12.8, 29.52], [-6.58, 11.89, 29.52], [-5.46, 12.77, 26.02], [-5.19, 11.39, 26.02], [-5.52, 12.74, 22.67], [-6.61, 11.82, 22.67], [-5.46, 12.58, 19.33], [-5.19, 11.2, 19.32], [1.82, 7.74, 29.52], [0.74, 6.82, 29.52], [1.86, 7.71, 26.02], [2.13, 6.33, 26.02], [1.8, 7.68, 22.67], [0.71, 6.76, 22.67], [1.86, 7.52, 19.32], [2.13, 6.14, 19.33], [-2.25, 2.68, 29.52], [-3.33, 1.76, 29.52], [-2.21, 2.65, 26.02], [-1.94, 1.27, 26.02], [-2.27, 2.62, 22.67], [-3.35, 1.7, 22.67], [-2.21, 2.46, 19.33], [-1.94, 1.08, 19.32], [-1.43, 11.42, 29.52], [-2.52, 10.51, 29.52], [-1.4, 11.39, 26.02], [-1.12, 10.01, 26.02], [-1.45, 11.36, 22.67], [-2.54, 10.44, 22.67], [-1.39, 11.2, 19.32], [-1.12, 9.82, 19.32], [-3.87, 10.96, 29.52], [-4.96, 10.05, 29.52], [-3.84, 10.93, 26.02], [-3.56, 9.55, 26.02], [-3.89, 10.9, 22.67], [-4.98, 9.98, 22.67], [-3.84, 10.74, 19.32], [-3.56, 9.36, 19.31], [-6.31, 10.5, 29.52], [-7.4, 9.59, 29.52], [-6.28, 10.47, 26.02], [-6.0, 9.09, 26.02], [-6.33, 10.44, 22.67], [-7.42, 9.52, 22.67], [-6.28, 10.28, 19.32], [-6.01, 8.9, 19.32], [0.19, 9.58, 29.52], [-0.89, 8.67, 29.52], [0.23, 9.55, 26.02], [0.5, 8.17, 26.02], [0.17, 9.52, 22.67], [-0.91, 8.6, 22.67], [0.23, 9.36, 19.31], [0.5, 7.98, 19.32], [-2.25, 9.12, 29.52], [-3.33, 8.21, 29.52], [-2.21, 9.09, 26.02], [-1.94, 7.71, 26.02], [-2.27, 9.06, 22.67], [-3.35, 8.14, 22.67], [-2.21, 8.9, 19.32], [-1.94, 7.52, 19.33], [-0.62, 7.28, 29.52], [-1.7, 6.36, 29.52], [-0.58, 7.25, 26.02], [-0.31, 5.87, 26.02], [-0.64, 7.22, 22.67], [-1.73, 6.3, 22.67], [-0.58, 7.06, 19.33], [-0.31, 5.68, 19.34]], "largest_force_eV_per_A": 0.101}, "notes_on_the_results": {"warnings": ["C has few states at its Fermi level, which its faces, strain or doping can therefore move, and it's calculated without spin–orbit coupling. On this k-mesh its slab shows a gap of 0.38 eV, within which that level is unsure, and the standard errors allow half of it."]}, "run_times": ["structure search with the learned potential PET-MAD and D3 (230 atoms): 1,179 s on 16 vCPUs (AMD EPYC).", "r²SCAN+rVV10 relaxation of a slab in our DFT code, 3 runs (70 to 230 atoms): 30 to 1,269 s each on 16 vCPUs (AMD EPYC, Intel Xeon).", "r²SCAN+rVV10 single point of a slab in our DFT code (230 atoms): 487 s on 60 vCPUs (Intel Xeon).", "r²SCAN+rVV10 single point of a slab in our DFT code, 2 runs (70 to 160 atoms): 116 to 167 s each on 16 vCPUs (AMD EPYC)."]}